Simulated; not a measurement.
{"formula": "AlNbO4", "space_group": "C2/m", "property": "spin–orbit splittings at the band edges", "method": {"name": "r²SCAN with spin–orbit coupling", "program": "dft", "known_error": "In our tests on 11 semiconductors with no atom heavier than tellurium, r²SCAN's split-off energies were typically 5% under the measured ones (in Carrier and Wei, arXiv:cond-mat/0403409), while its gaps are usually too narrow, and its spin splittings have had only one test against measurement (Sakano et al., arXiv:1205.3005)."}, "notes": ["The bands, and so the gap, were made self-consistent with spin–orbit coupling, with no atom moved.", "The crystal has an inversion, which with time reversal keeps every level twofold, so no band's spins are split.", "Coordinates of k are in the reciprocal axes of the conventional cell.", "The remaining notes are on the crystal's structure and ground state.", "In a wide-gap oxide of Ti, V, Nb, Ta, Mo or W, the gap in r²SCAN is typically 0 to 15% below the measured edge of absorption, by our tests."], "values": {"r²SCAN_gap_without_the_coupling_eV": 4.04, "r²SCAN_gap_with_the_coupling_eV": 4.04, "valence_top_at": "near k = (1, 0.42, −0.5)", "conduction_bottom_at": "zone-boundary point k = (0, 0, 0.5)", "valence_spin_splitting_meV": 0, "valence_spin_splitting_coefficient_α_eV_Å": 0, "conduction_spin_splitting_meV": 0, "conduction_spin_splitting_coefficient_α_eV_Å": 0}, "structure": {"cell": {"a": 12.135, "b": 3.766, "c": 6.482, "beta": 107.76}, "sites": [["Al", "4i", 0.2021, 0, 0.3235], ["Nb", "4i", 0.1047, 0, 0.7369], ["O", "4i", 0.0572, 0, 0.3624], ["O", "4i", 0.1409, 0, 0.0265], ["O", "4i", 0.2631, 0, 0.6417], ["O", "4i", 0.3576, 0, 0.2965]], "relaxed_in": "r²SCAN", "starting_structure": "a calculated one from the Materials Project"}, "ground_state": {"method": "r²SCAN", "program": "dft", "energy_above_hull_meV_per_atom": 0, "magnetic_order": "none"}, "notes_on_the_results": {"notes": ["Without the coupling, neither edge is a threefold level that lies clear of the other bands, so no split-off energy is given."]}, "run_times": {"this_property": ["r²SCAN+SOC single point with band energies (12 atoms, 72 k-points, with a search for the band edges): 2.1 min on 16 vCPUs (AMD EPYC)."]}}